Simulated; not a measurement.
{"formula": "CaMn2P2", "space_group": "P-3m1", "property": "dielectric response", "method": {"name": "r²SCAN finite displacements for the vibrations and the Born charges, by forces and Berry phases, and PBEsol+U (U = 3.9 eV on Mn) perturbation theory for the electronic permittivity, at 0 K, in its magnetic order and averaged over that order's domains", "program": "dft", "known_error": "In our tests on magnetic insulators, nearly all with a U, PBEsol's electronic permittivity on its own structures was typically 17% above the measured one (17 crystals, whose mean errors ran from 5 to 40%), and in CrN, where it stood in as it does here, both permittivities were about 35% above those of one measured film."}, "notes": ["The indices and the reflectance, at normal incidence, hold well below the gap and above the vibrations, and the polarisability is by Clausius and Mossotti's relation. A single permittivity is a mean over directions, and the single index and the reflectance follow from the mean electronic permittivity. The principal indices are listed lowest first, and the birefringence is their spread.", "Tensors have x along a and y in the plane of a and b, and a Born tensor is that of the atom at its site's listed position, with a row for each direction of the field.", "The listed frequencies are harmonic, at Γ and transverse, with each degenerate set given once. Stability away from Γ wasn't calculated.", "The remaining notes are on the crystal's structure and ground state.", "r²SCAN can choose the wrong magnetic order, or give one to a crystal that really has none."], "caution": "Some of these results are doubtful; see the notes after them.", "structure": {"cell": {"a": 4.05, "c": 6.836}, "sites": [["Ca", "1a", 0, 0, 0], ["Mn", "2d", "1/3", "2/3", 0.3737], ["P", "2d", "1/3", "2/3", 0.734]], "relaxed_in": "r²SCAN", "starting_structure": "a calculated one from the Materials Project"}, "values": {"static_permittivity": 14.9, "electronic_permittivity": 10.2, "ionic_permittivity": 4.71, "refractive_index": 3.19, "principal_refractive_indices": [3.182, 3.182, 3.216], "birefringence": 0.035, "reflectance_below_the_gap": 0.274, "electronic_polarisability_Å3_per_formula_unit": 17.5, "static_permittivity_tensor": [[14.2, 0, 0], [0, 14.2, 0], [0, 0, 16.3]], "electronic_permittivity_tensor": [[10.1, 0, 0], [0, 10.1, 0], [0, 0, 10.3]], "born_charges_e": [{"site": "Ca", "mean": 2.64, "tensor": [[2.22, 0, 0], [0, 2.22, 0], [0, 0, 3.48]]}, {"site": "Mn", "mean": 1.22, "tensor": [[1.38, 0, 0], [0, 1.38, 0], [0, 0, 0.9]]}, {"site": "P", "mean": -2.54, "tensor": [[-2.49, 0, 0], [0, -2.49, 0], [0, 0, -2.64]]}], "infrared_active_frequencies_cm-1": [164, 225, 290, 303], "permittivity_that_each_adds": [0.77, 1.04, 0.94, 1.95], "other_optical_frequencies_cm-1": [134, 193, 287, 295], "highest_polar_longitudinal_frequency_cm-1": 346}, "ground_state": {"method": "r²SCAN", "program": "dft", "energy_above_hull_meV_per_atom": 0, "magnetic_order": "antiferromagnetic"}, "notes_on_the_results": {"notes": ["Perturbation theory here doesn't take r²SCAN with spin, so the electronic permittivity is PBEsol+U's, on the same structure. HSE06 gave no electronic permittivity. The response to a field didn't converge with the k-points of our usual mesh, and no finer one was run. So PBEsol stood in for HSE06, with a U of 3.9 eV on Mn. In our tests PBEsol+U's value was 8 to 34% above HSE06's in seven magnets, and 81% in one with a narrow gap, so it doesn't compare well with another crystal's in HSE06.", "Of the 4.71 that the ions add to the mean permittivity, 1.95 comes from the vibration at 303 cm⁻¹ (kinetic energy 70% P and 27% Mn), 1.04 from that at 225 cm⁻¹ (81% Ca and 16% Mn) and 0.94 from that at 290 cm⁻¹ (67% P and 33% Mn). The lowest vibration that adds 0.1 or more is at 164 cm⁻¹ (78% Ca and 21% Mn), and adds 0.77. The polar vibrations' mean frequency, weighted by what each adds and taken over inverse squares, is 240 cm⁻¹.", "The lowest optical vibration's kinetic energy is 71% Mn and 29% P, and the highest one's 70% P and 27% Mn.", "With so narrow a gap the electronic permittivity can be far off.", "Whether it has a gap depends on its magnetic state, since it is a metal in at least one other that was tried.", "The structure's symmetry forbids piezoelectricity.", "For comparison, the crystal was relaxed again and calculated wholly in PBEsol, with a U of 3.9 eV on Mn. Its volume there is 3.0% larger. That gives a mean electronic permittivity of 9.97 and a static one of 15.5, with the lowest vibration at 131 cm⁻¹. That relaxation, and any run in PBEsol with phonons or Berry phases, count in this record's times, but not in its values.", "The remaining notes are on the crystal's structure and ground state.", "In its magnetic order, a distortion strains the crystal by up to 0.3% and shifts atoms by up to 0.03 Å, which is averaged out in the structure that is given.", "Without a U, the gap in r²SCAN of a compound with moments on an open d shell can be several times too narrow."]}, "run_times": {"this_property": ["r²SCAN finite-difference Γ-point phonons with their ground state (20 atoms, 72 k-points, spin-polarised): 19 min on 16 vCPUs (AMD EPYC).", "r²SCAN single point with Berry-phase polarisation, 16 runs (20 atoms, 150 k-points, spin-polarised): 1.8 to 5.1 min each on 16 vCPUs (AMD EPYC), summing to 71 min.", "HSE06 single point (20 atoms, 24 k-points, spin-polarised): 43 s on 16 vCPUs (AMD EPYC).", "HSE06 DFPT permittivity and Born charges with their ground state (20 atoms, 24 k-points, spin-polarised): 39 min on 32 vCPUs (AMD EPYC).", "PBEsol+U single point (20 atoms, 30 k-points, spin-polarised): 15 s on 4 vCPUs (AMD EPYC).", "PBEsol+U single point, 2 runs (20 atoms, spin-polarised): 10 s (90 k-points) and 11 s (96 k-points) on 16 vCPUs (AMD EPYC).", "PBEsol+U single point with band energies, 4 runs (20 atoms, spin-polarised): from 12 s (90 k-points, bands at 5 k-points) to 29 s (96 k-points, bands at 65 k-points) on 16 vCPUs (AMD EPYC), summing to 78 s.", "PBEsol+U DFPT permittivity and Born charges with their ground state (20 atoms, 72 k-points, 768-point k-mesh for the field's response in a reduced basis, spin-polarised): 12 min on 32 vCPUs (Intel Xeon).", "PBEsol+U relaxation (20 atoms, 30 k-points, spin-polarised, 6 steps): 15 s on 16 vCPUs (AMD EPYC).", "PBEsol+U DFPT Γ-point phonons, permittivity and Born charges with their ground state (20 atoms, 72 k-points, 768-point k-mesh for the field's response in a reduced basis, spin-polarised): 30 min on 32 vCPUs (Intel Xeon).", "Together these used 68 vCPU-hours."]}}